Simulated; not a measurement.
{"formula": "LaPdScSe3", "space_group": "P2_1/m", "property": "Seebeck coefficient against doping and temperature", "of": {"carriers": "holes"}, "method": {"name": "Boltzmann equation at a constant relaxation time, on HSE06's bands with spin–orbit coupling, as our own script fitted them to its levels and r²SCAN's", "program": "The DFT code and BoltzTraP2 26.3.1", "known_error": "In our tests on five undoped semimetals at 300 K, it had the wrong sign in two, and missed the measured coefficients by 8 to 79 μV/K, while it gave another, Fe₂VAl, a false gap of about 1 eV. In later tests with the DFT code on ScAs and WSi₂, whose bands overlap by over 1 eV, it had the right signs, and missed their small coefficients by up to 7 μV/K. In our tests on 16 doped crystals with gaps under 1 eV in r²SCAN, it missed 66 measured coefficients by 20 μV/K in the median, and nine in ten by under 70."}, "notes": ["BoltzTraP2 interpolated the bands from 232 k-points that symmetry leaves distinct, and misses further points near the edges by about 1 meV.", "The undoped values hang on the gap, and the coefficient above all on the assumption that electrons and holes have the same relaxation time.", "Each mass is that of one parabolic band with as many holes and the same conductivity or Seebeck coefficient. Those are of the holes alone, and count the undoped crystal's own among them. The Seebeck mass is null where no such band was found.", "While one sign of carrier conducts, the coefficient depends on how the relaxation time changes with energy, and not on its length. The second set of values has scattering in proportion to the density of states, which in doped crystals missed measurements by more, nearly always falling short, and sometimes had the wrong sign.", "The highest power factor is sought among the dopings of 10¹⁷ to 10²¹ per cm³ that give the coefficient the carriers' own sign, and leave the Fermi level within 0.5 eV of the gap.", "Doping only moves the Fermi level in the static crystal's bands, which is crude at 10²¹ per cm³. Phonon drag and polarons are left out, and whether the crystal can be so doped or so heated isn't calculated."], "caution": "Some of these results are doubtful; see the notes after them.", "structure": {"cell": {"a": 7.57, "b": 3.976, "c": 9.378, "beta": 105.2}, "sites": [["La", "2e", 0.2262, 0.25, 0.2886], ["Pd", "2e", 0.0987, 0.25, 0.5985], ["Sc", "2e", 0.6908, 0.25, 0.1728], ["Se", "2e", 0.0747, 0.25, 0.8612], ["Se", "2e", 0.5723, 0.25, 0.8643], ["Se", "2e", 0.7027, 0.25, 0.4601]], "relaxed_in": "r²SCAN", "starting_structure": "a calculated one from the Alexandria database"}, "values": {"net_doping_per_cm3": [1e+18, 1e+19, 1e+20, 1e+21], "seebeck_coefficient_microvolt_per_K": {"300 K": [374, 241, 94, 2], "600 K": [-30, 179, 156, 17], "900 K": [-61, -2, 168, 44]}, "seebeck_coefficient_with_scattering_by_density_of_states_microvolt_per_K": {"300 K": [309, 176, 46, -26], "600 K": [-80, 98, 100, -29], "900 K": [-103, -64, 100, -16]}, "seebeck_coefficient_by_axis_microvolt_per_K": {"best conducting": {"300 K": [393, 240, 96, 0], "600 K": [56, 225, 158, 13], "900 K": [6, 66, 177, 39]}, "second": {"300 K": [321, 249, 102, 5], "600 K": [-158, 81, 164, 12], "900 K": [-153, -105, 150, 31]}, "third": {"300 K": [380, 223, 59, 18], "600 K": [34, 182, 108, 112], "900 K": [-21, 30, 143, 175]}}, "conductivity_over_relaxation_time_1e18_per_ohm_m_s": {"300 K": [0.058, 0.52, 4.4, 21], "600 K": [0.5, 0.64, 4.0, 20], "900 K": [1.7, 1.7, 3.7, 18]}, "conductivity_over_relaxation_time_by_axis_1e18_per_ohm_m_s": {"best conducting": {"300 K": [0.11, 1.0, 8.8, 42], "600 K": [0.81, 1.2, 8.0, 39], "900 K": [2.7, 2.8, 7.3, 36]}, "second": {"300 K": [0.042, 0.36, 3.3, 20], "600 K": [0.6, 0.57, 3.1, 18], "900 K": [2.1, 1.9, 3.1, 16]}, "third": {"300 K": [0.018, 0.16, 1.1, 1.9], "600 K": [0.1, 0.15, 0.8, 2.4], "900 K": [0.3, 0.3, 0.66, 3.2]}}, "undoped_seebeck_coefficient_microvolt_per_K": {"300 K": -61, "600 K": -61, "900 K": -68}, "undoped_seebeck_coefficient_with_scattering_by_density_of_states_microvolt_per_K": {"300 K": -74, "600 K": -104, "900 K": -107}, "undoped_seebeck_coefficient_by_axis_microvolt_per_K": {"best conducting": {"300 K": 69, "600 K": 24, "900 K": -1}, "second": {"300 K": -270, "600 K": -182, "900 K": -158}, "third": {"300 K": 110, "600 K": 6, "900 K": -27}}, "undoped_conductivity_over_relaxation_time_1e18_per_ohm_m_s": {"300 K": 0.025, "600 K": 0.51, "900 K": 1.7}, "undoped_conductivity_over_relaxation_time_by_axis_1e18_per_ohm_m_s": {"best conducting": {"300 K": 0.04, "600 K": 0.8, "900 K": 2.7}, "second": {"300 K": 0.03, "600 K": 0.62, "900 K": 2.2}, "third": {"300 K": 0.0059, "600 K": 0.1, "900 K": 0.3}}, "undoped_carriers_of_each_sign_per_cm3": {"300 K": 2e+17, "600 K": 4.7e+18, "900 K": 1.8e+19}, "fermi_level_below_the_valence_band_top_eV": {"300 K": [-0.06, 0.0, 0.11, 0.41], "600 K": [-0.11, -0.06, 0.08, 0.39], "900 K": [-0.12, -0.1, 0.04, 0.36]}, "conductivity_mass_in_electron_masses": {"300 K": [0.53, 0.54, 0.64, 1.3], "600 K": [0.64, 0.64, 0.71, 1.4], "900 K": [0.76, 0.77, 0.82, 1.5]}, "seebeck_mass_in_electron_masses": {"300 K": [0.62, 0.63, 0.72, null], "600 K": [0.68, 0.69, 0.71, 0.27], "900 K": [0.68, 0.68, 0.68, 0.5]}, "highest_power_factor_over_relaxation_time_1e10_W_per_m_K2_s": {"300 K": 4.1, "600 K": 9.7, "900 K": 12}, "doping_at_that_power_factor_per_cm3": {"300 K": 6e+19, "600 K": 1e+20, "900 K": 2e+20}, "seebeck_coefficient_at_that_power_factor_microvolt_per_K": {"300 K": 122, "600 K": 148, "900 K": 139}, "gap_of_these_bands_eV": 0.21}, "ground_state": {"method": "r²SCAN", "program": "dft", "energy_above_hull_meV_per_atom": 40, "magnetic_order": "none"}, "notes_on_the_results": {"notes": ["The bands are r²SCAN's, corrected by a fit to HSE06's own levels at 38 k-points. Near the edges the fit misses a point that is left out of it by about 4 meV, on average.", "The bands have a gap of 0.21 eV, against an overlap of 0.07 eV in r²SCAN with spin–orbit coupling. HSE06 places f bands only roughly, so these results would be unreliable if the narrow f bands of La lay near a band edge, which this calculation doesn't tell.", "Within 0.3 eV of their top, the valence bands have maxima at Γ (one valley).", "If the real crystal has a gap, even HSE06 may leave it too narrow or closed, since the structure was relaxed without one, which can move the bonds that set it.", "The undoped crystal's own electrons and holes change the coefficient by 10 μV/K or more up to 10¹⁸ per cm³ at 300 K, up to 10¹⁹ at 600 K and up to 10²⁰ at 900 K, and the second set's often at heavier doping and lower temperature too. Those values, of which some even have their sign reversed, hang on the gap, and on giving electrons and holes the same relaxation time.", "The values without an axis are for grains of all orientations side by side. In so low a symmetry the axes are the conductivity's principal ones, which are found anew at each doping and temperature. It can conduct under 5% as well along the third as it does at best, so the coefficient there is of little use, and a few carriers of the other sign can set it.", "The remaining notes are on the crystal's structure and ground state.", "The ground state's bands, in r²SCAN, touch or overlap only slightly, and that functional can close a real gap."]}, "run_times": {"this_property": ["r²SCAN+SOC single point with band energies, 5 runs (12 atoms, 192 k-points): from 42 s (bands at 8 k-points) to 78 s (bands at 73 k-points) on 16 vCPUs (AMD EPYC), summing to 5.0 min.", "Gaussian-process model of a hybrid's correction to the bands, 3 runs: 1 s each on 4 vCPUs (Intel Xeon), summing to 3 s.", "HSE06+SOC single point with band energies, 3 runs (12 atoms, 18 k-points, light settings): from 80 s (bands at 9 k-points) to 90 s (bands at 12 k-points) on 32 vCPUs, summing to 4.3 min.", "BoltzTraP2, band interpolation and Boltzmann transport (12 atoms, 7 bands, 232 irreducible k-points): 3 s on 4 vCPUs (Intel Xeon).", "BoltzTraP2, band interpolation and search for valleys (12 atoms, 7 bands, 232 irreducible k-points): 2 s on 4 vCPUs (Intel Xeon).", "Together these used 3.6 vCPU-hours."]}}